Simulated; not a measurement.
{"formula": "NaCaBeCl5", "space_group": "C2/c", "property": "effective masses", "method": {"name": "r²SCAN+rVV10 without spin–orbit coupling or phonons, as the bare bands' conductivity masses, averaged over each edge's carriers at 300 K", "program": "The DFT code and BoltzTraP2 26.3.1", "known_error": "We have no test on bands as narrow as its holes', whose masses depend strongly on the functional, and whose real carriers often hop as small polarons, while in our tests the electrons' masses of 12 semiconductors were 8% off HSE06's."}, "notes": ["A carrier's mass is the harmonic mean over directions.", "The distance to the next band is the least at one k-point, among the states within 0.1 eV of the edge.", "The remaining notes are on the crystal's structure and ground state.", "The gap of a halide in r²SCAN+rVV10 is typically 25 to 35% too narrow, by our tests."], "structure": {"cell": {"a": 8.467, "b": 10.822, "c": 9.377, "beta": 113.74}, "sites": [["Na", "4e", 0, 0.3566, 0.25], ["Ca", "4a", 0, 0, 0], ["Be", "4e", 0, 0.6807, 0.25], ["Cl", "4e", 0, 0.1094, 0.25], ["Cl", "8f", 0.1343, 0.2131, 0.6594], ["Cl", "8f", 0.1589, 0.432, 0.9242]], "relaxed_in": "r²SCAN+rVV10", "starting_structure": "a calculated one from the Alexandria database"}, "values": {"electron_mass_mₑ": 0.48, "electron_masses_by_direction_mₑ": {"at 11° from a": 0.46, "along b": 0.48, "at 11° from the normal to the ab plane": 0.51}, "electron_density_of_states_mass_mₑ": 0.47, "effective_density_of_conduction_states_at_300_K_per_cm3": 8e+18, "conduction_bottom_at": "Γ", "distance_to_the_next_conduction_band_eV": 0.25, "hole_mass_mₑ": 3.7, "hole_masses_by_direction_mₑ": {"along a": 1.9, "along b": 4.6, "normal to the ab plane": 13}, "hole_density_of_states_mass_mₑ": 3.6, "effective_density_of_valence_states_at_300_K_per_cm3": 1.7e+20, "valence_top_at": "Γ", "distance_to_the_next_valence_band_eV": 0.0}, "ground_state": {"method": "r²SCAN+rVV10", "program": "dft", "energy_above_hull_meV_per_atom": 39, "magnetic_order": "none"}, "run_times": {"this_property": ["r²SCAN+rVV10 single point with band energies, 5 runs (16 atoms, 30 k-points): from 15 s (bands at 44 k-points) to 48 s (bands at 320 k-points) on 16 vCPUs (Intel Xeon), summing to 2.5 min.", "BoltzTraP2, band interpolation and Boltzmann transport (16 atoms, 9 bands, 439 irreducible k-points): 5 s on 4 vCPUs (AMD EPYC).", "Together these used 41 vCPU-minutes."]}}